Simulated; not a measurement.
{"material": "P6₃/mmc BN(0001) on Fm-3m HfN(100)", "what": "A dielectric film's permittivity, and the inverse capacitance of its ideal interface, calculated in r²SCAN+rVV10", "check_against_measurements": "The interface capacitance from this method failed its check against measurements, so it is only an ideal, abrupt interface's and shouldn't be taken for a real device's. On six measured capacitors it did worse than guessing, being about 60 m²/F too low for two of amorphous Al₂O₃, for which sapphire stood in, and from 7 too low to 9 too high for the others. The permittivities were far better than guessing, but also missed the bars that were set beforehand: the static one through a few crystals with soft modes, and the electronic one narrowly.", "cell": {"method": "Both lattices are from r²SCAN+rVV10 in VASP, and the electrode is strained to fit the film. This is the pair's smallest fit, whose faces needn't be those that would grow. The learned potential PET-MAD, with D3's dispersion, relaxed 32 placings and chose the endings and how the two lie. r²SCAN+rVV10 in our DFT code then relaxed the stack to 0.01 eV/Å, within any symmetry that it nearly had, and with the electrode's last 3 Å held where that potential left it. The DFT runs have no spin. It wasn't searched for unstable modes, and nothing tests whether the two would react.", "film": {"bulk_lattice_lengths_A": [2.502, 2.502, 6.471], "atoms": 144, "thickness_between_outer_atoms_A": 23.1, "plane_at_the_interface_before_relaxing": "9 B and 9 N"}, "electrode": {"bulk_lattice_lengths_A": [4.514, 4.514, 4.514], "atoms": 50, "thickness_between_outer_atoms_A": 9.3, "plane_at_the_interface_before_relaxing": "5 Hf and 5 N", "strain_in_the_plane": "−0.2% and −4.0%"}, "shortest_distance_across": "2.86 Å, from the electrode's N to the film's B"}, "definitions": "The permittivity is along the film's normal. For a film of thickness t, 1/C per area is t/(ε ε₀) plus this one interface's inverse capacitance, and a capacitor's other interface adds its own. t counts from where the film would begin if all its atoms had the density of its middle, and each Å by which that plane is moved into the film adds 11.29/ε m²/F. A negative value only means that the film acts thinner than t. The added oxide thickness is the same quantity in Å of SiO₂. The electrode's imperfect screening is included. A small part of that, the Fermi level's rise within its bands, was worked out from its levels outside the program. Here t counts from 1.24 Å above the electrode's highest atom. Our DFT code's own output counts t from the input's dielectric_boundary, midway between the two sides, and lacks that small part, so it prints another value.", "with_relaxed_ions": {"method": "r²SCAN+rVV10, on 6×3 k-points with 0.15 eV of Gaussian smearing. A charged sheet over the film draws in 3×10¹² holes per cm², and the values come from a straight line through the potential's change in the film. The ions relax in its field, at 0 K, with the film free along its normal and in shear but clamped in its plane. In a first attempt the gate moved an atom by 0.60 Å, so the stack was relaxed more tightly beforehand. That moved atoms up to 0.05 Å from the structure below, and for these values t counts from 1.23 Å above the highest atom under the film. Electrons were tried first, with frozen ions, and gave no value.", "program": "Our DFT code (PAW, 500 eV)", "known_error": "The permittivity was a median of 4% from measurements at room temperature, on 39 crystals, but four of the five measured above 30 came out 18 to 110% too high. The inverse capacitance failed its check, and in trials on about 40 stacks a thicker film, a tighter relaxation or an electrode's finer k-mesh moved it by up to 0.8 m²/F, but for one that then fell into another structure.", "warnings": ["Some of these results are doubtful; see the notes after them."], "why_null": "The gate moved an atom by 0.53 Å, which is no longer a linear response. The atoms fell into another structure under the gate.", "errors_from_the_lines_bend_and_any_leak_alone": {"permittivity": 0.004, "inverse_capacitance_m2_per_F": 0.05}, "static_permittivity": null, "inverse_interface_capacitance_m2_per_F": null, "added_oxide_thickness_A": null, "notes_on_the_results": {"warnings": ["The gate stack's results may be far off because the ions fell into a different structure. Prepare the slab with .relax(escape_saddle=True)."]}}, "with_frozen_ions": {"method": "r²SCAN+rVV10, on 6×3 k-points with 0.15 eV of Gaussian smearing. A charged sheet over the film draws in 3×10¹² holes per cm², and the values come from a straight line through the potential's change in the film. The ions are frozen. Electrons were tried first, with frozen ions, and gave no value.", "program": "Our DFT code (PAW, 500 eV)", "known_error": "The permittivity was 5% too high on average, against 36 measured crystals. This inverse capacitance wasn't compared with measurements. A k-mesh twice as fine moved it by up to 0.3 m²/F on ten electrodes. VASP repeated it within 0.5 on five of the six stacks that had a value in both codes.", "errors_from_the_lines_bend_and_any_leak_alone": {"permittivity": 0.002, "inverse_capacitance_m2_per_F": 0.04}, "electronic_permittivity": 2.73, "inverse_interface_capacitance_m2_per_F": -2.5, "added_oxide_thickness_A": -0.8}, "bulk_crystal": {"method": "The dielectric response of the film's bulk crystal in r²SCAN+rVV10, along the film's normal, at 0 K and in a fixed cell", "program": "our DFT code", "known_error": "Against measurements, the electronic value was 5% too high on average (41 crystals). The static one was a median of 5% off (43), but up to 60% too high where a mode is soft, and over three times too high in rutile.", "pressure_at_this_lattice_GPa": -0.4, "static_permittivity": 3.34, "electronic_permittivity": 2.77}, "structure": {"about": "As relaxed above. The first 144 atoms are the film's.", "cell_in_the_plane_A": [[0.0, 4.334], [-11.26, -2.167]], "symbols": "B N B N B N B N B N B N B N B N B N B N B N B N B N B N B N B N B N B N B N B N B N B N B N B N B N B N B N B N B N B N B N B N B N B N B N B N B N B N B N B N B N B N B N B N B N B N B N B N B N B N B N B N B N B N B N B N B N B N B N B N B N B N B N B N B N B N B N B N B N B N B N B N Hf N Hf N Hf N Hf N Hf N Hf N Hf N Hf N Hf N Hf N Hf N Hf N Hf N Hf N Hf N Hf N Hf N Hf N Hf N Hf N Hf N Hf N Hf N Hf N Hf N", "positions_A": "-10.01 1.07 41.07; -8.76 0.35 41.07; -8.76 0.35 37.78; -10.01 1.07 37.78; -10.01 1.06 34.51; -8.76 0.34 34.51; -8.76 0.33 31.24; -10.01 1.05 31.24; -10.01 1.04 27.98; -8.76 0.32 27.98; -8.76 0.31 24.71; -10.01 1.03 24.71; -10.01 1.03 21.44; -8.76 0.31 21.44; -8.77 0.32 18.15; -10.01 1.04 18.31; -7.51 1.07 41.07; -6.26 0.35 41.07; -6.26 0.35 37.78; -7.51 1.07 37.78; -7.51 1.06 34.51; -6.26 0.34 34.51; -6.25 0.33 31.24; -7.51 1.05 31.24; -7.51 1.04 27.98; -6.25 0.32 27.98; -6.25 0.31 24.71; -7.51 1.03 24.71; -7.51 1.03 21.44; -6.26 0.31 21.44; -6.24 0.32 18.15; -7.51 1.05 18.00; -8.76 -1.09 41.07; -7.51 2.52 41.07; -7.51 2.51 37.78; -8.76 -1.10 37.78; -8.76 -1.11 34.51; -7.51 -1.83 34.51; -7.51 -1.84 31.24; -8.76 -1.12 31.24; -8.76 -1.13 27.98; -7.51 -1.85 27.98; -7.51 -1.86 24.71; -8.76 -1.13 24.71; -8.76 -1.14 21.44; -7.51 -1.86 21.44; -7.51 -1.84 18.06; -8.76 -1.12 18.15; -5.00 1.07 41.07; -3.75 0.35 41.07; -3.75 0.35 37.78; -5.00 1.07 37.78; -5.00 1.06 34.51; -3.75 0.34 34.51; -3.75 0.33 31.24; -5.00 1.05 31.24; -5.00 1.04 27.98; -3.75 0.32 27.98; -3.75 0.31 24.71; -5.00 1.03 24.71; -5.00 1.03 21.44; -3.75 0.31 21.44; -3.76 0.32 18.20; -5.00 1.04 18.31; -6.26 -1.09 41.07; -5.00 2.52 41.07; -5.00 2.51 37.78; -6.26 -1.10 37.78; -6.26 -1.11 34.51; -5.00 2.50 34.51; -5.00 2.49 31.24; -6.25 -1.12 31.24; -6.25 -1.13 27.98; -5.00 2.48 27.98; -5.00 2.48 24.71; -6.25 -1.13 24.71; -6.25 -1.14 21.44; -5.00 2.47 21.44; -5.00 2.48 18.26; -6.25 -1.12 18.15; -2.50 1.07 41.07; -1.25 0.35 41.07; -1.25 0.35 37.78; -2.50 1.07 37.78; -2.50 1.06 34.51; -1.25 0.34 34.51; -1.25 0.33 31.24; -2.50 1.05 31.24; -2.50 1.04 27.98; -1.25 0.32 27.98; -1.25 0.31 24.71; -2.50 1.03 24.71; -2.50 1.03 21.44; -1.25 0.31 21.44; -1.24 0.33 18.06; -2.51 1.04 18.02; -3.75 3.24 41.07; -2.50 2.52 41.07; -2.50 2.51 37.78; -3.75 3.24 37.78; -3.75 3.23 34.51; -2.50 2.50 34.51; -2.50 2.49 31.24; -3.75 3.22 31.24; -3.75 3.21 27.98; -2.50 2.48 27.98; -2.50 2.48 24.71; -3.75 3.20 24.71; -3.75 -1.14 21.44; -2.50 2.47 21.44; -2.51 2.50 18.06; -3.75 -1.12 18.25; -11.26 -1.09 41.07; -10.01 -1.82 41.07; -10.01 -1.82 37.78; 0.00 1.07 37.78; 0.00 1.06 34.51; -10.01 -1.83 34.51; -10.01 -1.84 31.24; 0.00 1.05 31.24; 0.00 1.04 27.98; -10.01 -1.85 27.98; -10.01 -1.86 24.71; 0.00 1.03 24.71; -11.26 -1.14 21.44; -10.01 -1.86 21.44; -10.01 -1.85 18.26; 0.00 1.04 18.25; -1.25 3.24 41.07; -11.26 0.35 41.07; 0.00 2.51 37.78; -1.25 3.24 37.78; -1.25 3.23 34.51; 0.00 2.50 34.51; 0.00 2.49 31.24; -1.25 3.22 31.24; -1.25 3.21 27.98; 0.00 2.48 27.98; 0.00 2.48 24.71; -1.25 3.20 24.71; -1.25 3.20 21.44; -11.26 0.31 21.44; 0.01 2.49 18.20; -1.24 3.21 18.02; -3.00 1.01 6.23; -3.00 3.18 6.00; -3.00 3.18 8.40; -3.00 1.01 8.39; -3.01 1.01 10.64; -3.00 3.17 10.69; -3.00 3.17 12.97; -3.00 1.01 12.90; -3.00 1.01 15.13; -3.00 3.18 15.29; -7.51 1.01 6.23; -7.51 -1.16 6.00; -7.51 -1.16 8.40; -7.51 1.01 8.39; -7.51 1.01 10.64; -7.51 -1.16 10.68; -7.51 -1.16 12.96; -7.51 1.01 12.90; -7.51 1.01 15.13; -7.51 -1.16 15.29; -5.26 3.18 6.23; -5.26 1.01 6.00; -5.26 1.01 8.40; -5.26 3.18 8.39; -5.26 3.17 10.64; -5.26 1.01 10.69; -5.26 1.01 12.97; -5.26 3.17 12.90; -5.27 3.18 15.10; -5.26 1.01 15.30; -0.75 3.18 6.23; -0.75 1.01 6.00; -0.75 1.01 8.40; -0.75 3.18 8.39; -0.75 3.17 10.64; -0.75 1.01 10.69; -0.75 1.01 12.97; -0.75 3.17 12.90; -0.76 3.17 15.13; -0.75 1.01 15.29; -9.76 -1.16 6.23; -9.76 1.01 6.00; -9.76 1.01 8.40; -9.76 -1.16 8.39; -9.76 -1.16 10.64; -9.76 1.01 10.69; -9.76 1.01 12.97; -9.76 -1.16 12.90; -9.75 -1.16 15.10; -9.76 1.01 15.30"}, "run_times": ["structure search with the learned potential PET-MAD and D3 (194 atoms): 844 s on 16 vCPUs (AMD EPYC).", "r²SCAN+rVV10 relaxation of the stack in our DFT code (194 atoms): 1,244 s on 16 vCPUs (AMD EPYC).", "r²SCAN+rVV10 gating of the stack with frozen ions in our DFT code, 2 runs (194 atoms): 610 to 656 s each on 32 vCPUs (AMD EPYC).", "r²SCAN+rVV10 gating of the stack with relaxed ions in our DFT code, 2 runs (194 atoms): 3,031 to 4,142 s each on 60 vCPUs (Intel Xeon).", "r²SCAN+rVV10 dielectric response of the bulk crystal in our DFT code (4 atoms): 15 s on 16 vCPUs (AMD EPYC)."]}